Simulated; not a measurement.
{"formula": "Ag6Zn3Ga2", "space_group": "P-1", "property": "relaxed structure and formation energy", "method": {"name": "r²SCAN", "program": "dft", "known_error": "On alloys and other crystals with few anions or none in our tests, it missed measured formation enthalpies by 0.05 eV per atom and volumes by 1.5% on average. Its competing phases and elements may have used any of our builds. Put on one zero, their energies agreed within 0.13 meV per atom in nine of ten, but about one magnetic run in fifty ended in another state."}, "notes": ["A learned potential took the relaxation's first steps, and DFT finished it. No distortion of lower symmetry was looked for, except any that an order of spins or orbitals brings, so the crystal may be unstable against one.", "The hull is built from a list of measured and predicted phases of these elements, in the same method. Most of those were relaxed by a learned potential and then loosely by DFT, which in a few left the potential's cell as it was.", "In our tests the cohesive energies of 22 transition metals missed by 0.4 eV per atom on average, and a compound carries its elements' errors in proportion.", "The states at the Fermi level are averaged over about 0.1 eV.", "A label such as Ag1 counts that element's sites, in the structure's order.", "The formation energy is relative to fcc Ag, hcp Zn and α-Ga.", "Our list of phases has no other structure of this formula, so none was compared."], "structure": {"cell": {"a": 4.962, "b": 5.3, "c": 7.673, "alpha": 89.66, "beta": 93.48, "gamma": 116.42}, "sites": [["Ag", "2i", 0.1982, 0.1885, 0.6363], ["Ag", "2i", 0.2306, 0.3606, 0.2754], ["Ag", "2i", 0.2797, 0.5976, 0.9213], ["Zn", "1a", 0, 0, 0], ["Zn", "2i", 0.2733, 0.7171, 0.5517], ["Ga", "2i", 0.3372, 0.8971, 0.2193]], "relaxed_in": "r²SCAN", "before_relaxation": {"source": "a calculated one from the Alexandria database", "space_group": "P-1", "cell": {"a": 4.984, "b": 5.38, "c": 7.791, "alpha": 90.02, "beta": 93.14, "gamma": 116.22}, "sites": [["Ag", "2i", 0.1953, 0.1888, 0.6344], ["Ag", "2i", 0.2288, 0.3597, 0.2755], ["Ag", "2i", 0.2774, 0.5896, 0.9197], ["Zn", "1a", 0, 0, 0], ["Zn", "2i", 0.2761, 0.7163, 0.553], ["Ga", "2i", 0.3455, 0.8953, 0.2144]]}}, "values": {"formation_energy_eV_per_atom": 0.001, "energy_above_hull_meV_per_atom": 39, "cohesive_energy_eV_per_atom": 2.48, "band_gap_eV": 0.0, "states_at_fermi_level_per_eV_per_atom": 0.25, "unenhanced_sommerfeld_coefficient_mJ_per_K2_per_mol_of_atoms": 0.59, "density_g_per_cm3": 9.05, "volume_Å3_per_atom": 16.39, "magnetic_order": "none", "dimensions_of_bonding": 3, "is_polar": false, "nearest_neighbours_Å": {"Zn–Ga": 2.53, "Ag–Ga": 2.69}, "neighbours": {"Ag1": "2 Ga at 2.71 and 2.79 Å, 5 Zn at 2.74 to 3.03 Å and 5 Ag at 2.82 to 2.97 Å [anticuboctahedron]", "Ag2": "2 Ga at 2.69 and 2.77 Å, 4 Zn at 2.69 to 2.91 Å and 6 Ag at 2.82 to 2.96 Å [anticuboctahedron]", "Ag3": "3 Ga (1 at 2.72, 1 at 2.76 and 1 at 3.15 Å), 6 Ag at 2.84 to 3.00 Å and 4 Zn at 2.90 to 3.26 Å", "Zn1": "2 Ga at 2.53 Å and 10 Ag at 2.69 to 3.26 Å", "Zn2": "2 Ga at 2.67 and 2.70 Å, 8 Ag at 2.74 to 2.91 Å and 2 Zn at 2.74 and 2.98 Å [anticuboctahedron]", "Ga": "3 Zn (1 at 2.53, 1 at 2.67 and 1 at 2.70 Å) and 7 Ag (6 at 2.69 to 2.79 and 1 at 3.15 Å)"}, "shortest_distances_of_other_pairs_Å": {"Ga–Ga": 3.77}, "lowest_mixture_of_other_formulas": [{"formula": "Ag4ZnGa", "space_group": "Pnma", "share_of_atoms": 0.595, "formation_energy_eV_per_atom": -0.036, "structure_is_from": "Alexandria"}, {"formula": "Ag6Zn7", "space_group": "R-3m", "share_of_atoms": 0.322, "formation_energy_eV_per_atom": -0.052, "structure_is_from": "Alexandria"}, {"formula": "Ga", "share_of_atoms": 0.083}], "energy_above_that_mixture_meV_per_atom": 39}, "notes_on_the_results": {"notes": ["No lower state came from starting with parallel spins.", "Its electrons could fill whole bands, but these overlap the next by at least 1.98 eV."]}, "run_times": {"relaxation_and_ground_state": ["The learned potential PET-MAD, first guess at the structure, which DFT may not use (11 atoms): 11 s on 4 vCPUs (Intel Xeon).", "r²SCAN single point (11 atoms, 75 k-points, spin-polarised): 25 s on 4 vCPUs (AMD EPYC).", "r²SCAN single point, 4 runs (11 atoms): from 8 s (196 k-points, light settings) to 19 s (504 k-points) on 16 vCPUs (AMD EPYC), summing to 56 s.", "r²SCAN relaxation, 2 runs (11 atoms): 20 s (224 k-points, 6 steps) and 43 s (504 k-points, 5 steps) on 16 vCPUs (AMD EPYC).", "r²SCAN single point with band energies (11 atoms, 288 k-points, bands at 648 k-points): 32 s on 16 vCPUs (AMD EPYC).", "Together these used 43 vCPU-minutes."]}}